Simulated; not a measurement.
{"formula": "SrUBr6", "space_group": "C2/c", "property": "refractive index and optical absorption", "method": {"name": "r²SCAN+rVV10 by independent particles, moved to HSE06's gap, without excitons, local fields, phonons or spin–orbit coupling", "program": "dft", "known_error": "We have no test on magnets, and in our tests on 54 other crystals with direct gaps over 1.2 eV, it missed the refractive index measured below the gap by 3% on average."}, "notes": ["Spin–orbit coupling, which is left out, splits a partly filled f shell, and may change the gap and this spectrum markedly.", "The onsets share the error of HSE06's gap. We have no test on such magnets, and in our tests on four magnetic dioxides of actinides HSE06 missed the measured gap by 0.3 eV on average.", "Coordinates of k are in the reciprocal axes of the conventional cell.", "The remaining notes are on the crystal's structure and ground state.", "A partly filled 5f shell has several states in r²SCAN, and a calculation can end in one that is up to 0.1 eV per atom above the lowest, with another gap and another ranking of the magnetic orders.", "The ground state's moments on uranium are the spins alone, without the orbital moments that spin–orbit coupling brings. The real moments on uranium, and their order, may be quite different, or they may vanish.", "r²SCAN puts the filled 5f levels of uranium too high and the empty ones too low, so the real gap may be much wider than r²SCAN's, as it was by 1.5 to 2 eV in our tests of three dioxides.", "With spin–orbit coupling a gap in r²SCAN+rVV10 is usually too narrow, so it needn't be nearer the real one than the gap without.", "r²SCAN+rVV10 can choose the wrong magnetic order, or give one to a crystal that really has none."], "caution": "Some of these results are doubtful; see the notes after them.", "values": {"refractive_index_at_long_wavelengths": 1.75, "electronic_permittivity": 3.08, "refractive_index_at_589_nm": 1.79, "refractive_index_at_589_nm_by_polarisation": {"at 34° from c": 1.77, "at 22° from a": 1.79, "along b": 1.8}, "birefringence_at_long_wavelengths": 0.028, "birefringence_at_589_nm": 0.032, "abbe_number": 32, "onset_of_direct_absorption_at_1_per_μm_eV": 3.09, "onset_above_band_gap_eV": 0.01, "onset_of_direct_absorption_at_10_per_μm_eV": 5.05, "direct_absorption_at_589_nm_per_μm": 0, "efficiency_of_an_ideal_solar_cell_0.5_μm_thick_by_direct_absorption_percent": 0.8}, "structure": {"cell": {"a": 7.634, "b": 12.697, "c": 12.715, "beta": 101.81}, "sites": [["Sr", "4e", 0, 0.0775, 0.25], ["U", "4e", 0, 0.4172, 0.25], ["Br", "8f", 0.107, 0.2625, 0.1225], ["Br", "8f", 0.1136, 0.4259, 0.6278], ["Br", "8f", 0.1533, 0.0839, 0.6195]], "relaxed_in": "r²SCAN+rVV10", "starting_structure": "a guess, made by putting other elements into another crystal's structure, and relaxing or resizing it with learned potentials"}, "ground_state": {"method": "r²SCAN+rVV10", "program": "dft", "energy_above_hull_meV_per_atom": 38, "magnetic_order": "ferromagnetic", "kind_of_order_is_decided_in_this_method": false}, "notes_on_the_results": {"notes": ["Every transition is moved up by 2.14 eV, which makes the least direct gap 3.08 eV, as in HSE06. That is also its band gap.", "The transition across r²SCAN+rVV10's least direct gap, at the zone-boundary point k = (0, 1, 0), is forbidden or nearly so: its Kane energy 2|p|²/m is under 0.01 eV. No transition at that point up to 3.0 eV higher has a mean Kane energy of 1 eV.", "Some polarisation reaches 1 per μm at 3.08 eV, and each has done so by 4.64 eV. But they don't all reach it at once until 4.93 eV.", "Up to 10 eV, the mean ε₂, smoothed by 0.1 eV, has peaks of 0.40 at 4.6 eV, 0.62 at 5.1 eV, 2.3 at 5.9 eV and 4.2 at 8.0 eV.", "Sunlight (AM1.5G) offers 1.5 mA/cm² above the band gap of 3.08 eV, of which a film 500 nm thick on a mirror, with no reflection at its front, absorbs 0.3. With only the radiative loss of a perfect absorber with that gap, a film's efficiency would be 0.8%. That is as uncertain as the absorption near the edge.", "The shift exceeds the gap that it corrects, so the strength of the absorption near the edge is uncertain. Where that absorption is strong, the index is uncertain too, even at long wavelengths. In a magnet one shift for all transitions is crude, and those within an ion's own shell, which colour many such crystals, are missing. Local fields would lower the index and the absorption most for light polarised perpendicular to its layers. In our tests on four layered semiconductors, that index less the one within the layers was 0.2 to 0.6 too high, so a large birefringence may be half the real one, and a small one many times too small or of the wrong sign. With uranium, spin–orbit coupling could lower the edge by anything from almost nothing to about 1.2 eV, and no value from this spectrum is corrected for that. If p, d or f levels of uranium form a band edge, spin–orbit coupling mixes them, which can brighten a weak or forbidden transition, though not one that parity forbids, and can shrink the spread between polarisations. r²SCAN+rVV10 misplaces the f levels of uranium, so the transitions from or to them are unreliable.", "The remaining notes are on the crystal's structure and ground state.", "The magnetic order is undecided, since the states that were compared may fill their orbitals differently."]}, "run_times": {"this_property": ["HSE06 single point with band energies (16 atoms, 12 k-points, bands at 5 k-points, spin-polarised): 19 min on 16 vCPUs (Intel Xeon).", "HSE06 single point with band energies (16 atoms, 12 k-points, bands at 5 k-points, spin-polarised): 18 min on 32 vCPUs (Intel Xeon).", "PBEsol+U single point, 2 runs (16 atoms, 9 k-points, spin-polarised): 27 s to 6.2 min each on 4 vCPUs (Intel Xeon).", "PBEsol+U search for the lowest filling of the orbitals (16 atoms, 9 k-points, spin-polarised, light settings): 6.1 min on 4 vCPUs (Intel Xeon).", "r²SCAN+rVV10 single point with independent-particle optics, 2 runs (16 atoms, 63 k-points, spin-polarised): 3.5 min (1 k-point for the optics, 62 empty bands) and 20 min (136 empty bands, k·p interpolation between the k-points) on 16 vCPUs (Intel Xeon).", "Together these used 22 vCPU-hours."]}}